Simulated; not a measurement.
{"formula": "Sr2CaP4", "space_group": "Fdd2", "property": "piezoelectric response", "method": {"name": "r²SCAN+rVV10, from the Berry phases and stresses of strained cells, the Born charges and the vibrations at Γ, at 0 K, with the response to a field in r²SCAN", "program": "dft", "known_error": "In our tests of r²SCAN on three crystals like wurtzite, d₃₃ was 2 to 20% from the measured one, and a soft crystal's coefficients, or those whose electrons' and atoms' parts largely cancel, can be much further off."}, "notes": ["The coefficients are the independent ones of one domain, in Voigt's notation, with x along a and y in the plane of a and b. e is for a held strain, and d for a free crystal. Both change sign in the inverted crystal."], "caution": "The crystal's structure or ground state is in some doubt; see the notes after the results.", "structure": {"cell": {"a": 14.197, "b": 17.255, "c": 5.632}, "sites": [["Sr", "16b", 0.0023, 0.1688, 0], ["Ca", "8a", 0, 0, 0.4885], ["P", "16b", 0.0799, 0.4991, 0.4914], ["P", "16b", 0.0958, 0.1724, 0.5006]], "relaxed_in": "r²SCAN+rVV10", "starting_structure": "a calculated one, made by putting other elements into a structure from the Materials Project or the Crystallography Open Database and relaxing it with the learned potential PET-OMat"}, "values": {"largest_longitudinal_e_C_per_m2": 0.11, "largest_longitudinal_d_pC_per_N": 1.7, "largest_shear_d_pC_per_N": 4.1, "size_of_hydrostatic_d_pC_per_N": 1.1, "largest_longitudinal_g_mV_m_per_N": 12.1, "largest_thickness_coupling_k2_percent": 0.1, "largest_shear_thickness_coupling_k2_percent": 0.3, "largest_clamped_film_e31f_C_per_m2": 0.13, "largest_harvesting_figure_GPa": 0.12, "e_C_per_m2": {"e15": 0.11, "e24": 0.07, "e31": 0.09, "e32": 0.09, "e33": -0.04}, "d_pC_per_N": {"d15": 4.1, "d24": 2.2, "d31": 0.9, "d32": 1.5, "d33": -1.3}, "elastic_constants_GPa": {"C11": 96.5, "C12": 26.8, "C13": 29.0, "C22": 73.4, "C23": 36.2, "C33": 94.3, "C44": 33.0, "C55": 27.0, "C66": 32.8}}, "ground_state": {"method": "r²SCAN+rVV10", "program": "dft", "energy_above_hull_meV_per_atom": 14, "magnetic_order": "none"}, "notes_on_the_results": {"notes": ["The longitudinal e is largest in size along (x, y, z) = (0.84, 0.00, 0.54), at +0.11 C/m². Of that, −0.10 comes from the electrons with the atoms held, and +0.21 from the atoms' shifts, to which the vibration at 146 cm⁻¹ (35% P, 33% Sr and 32% Ca, by kinetic energy) gives +0.17.", "A plate's most nearly longitudinal thickness vibration has a coupling k² of up to 0.1%, with the plate's normal along (x, y, z) = (0.82, 0.00, 0.58). Along it, the static permittivity with the cell held is 16.0, and the stiffness against stretching is 90 GPa. A shear thickness vibration's k² is up to 0.3%, with the normal along a. Its motion is along (x, y, z) = (0.00, 0.00, 1.00), with an e of 0.11 C/m² in size and a stiffness at zero field of 27.0 GPa. The static permittivity along that normal is 17.6.", "In a film that its substrate holds in the plane, the transverse coefficient e₃₁,f, which is the charge on its faces for a stretch in the plane, is up to 0.13 C/m² in size, with the film's normal along (x, y, z) = (0.87, 0.00, 0.50). With that normal, e₃₁,f is −0.13 C/m² for a stretch along (x, y, z) = (−0.50, 0.00, 0.87), against 0.00 for one across that. Of the −0.13, +0.12 comes from the electrons with the atoms held, and −0.25 from the atoms' shifts, to which the vibration at 146 cm⁻¹ (35% P, 33% Sr and 32% Ca, by kinetic energy) gives −0.24. The harvesting figure e₃₁,f²/ε is up to 0.12 GPa, with the normal along (x, y, z) = (0.86, 0.00, 0.51), where the film's relative permittivity is 16.4.", "In size, the largest longitudinal d is 1.7 pC/N, along (x, y, z) = (0.86, 0.00, 0.52). The largest voltage coefficient g of a plate with electrodes on its faces, which is d over the free crystal's permittivity, both along its normal, is 12.1 mV m/N, along (x, y, z) = (0.84, 0.00, 0.54). The largest shear coefficient of any cut is 4.1 pC/N in size, with the field along a, and the shear in a plane that contains the field. The hydrostatic coefficient, which is the polarisation that an equal pressure on all sides gives, is 1.1 pC/N in size. For a field along the polar axis, in whichever sense gives the larger result, the least of the three principal strain coefficients is −1.3 pC/N.", "The remaining notes are on the crystal's structure and ground state.", "At its size, the gap in r²SCAN+rVV10 is typically 20 to 40% too narrow, by our tests, and can be under half the real one."]}, "run_times": {"this_property": ["r²SCAN+rVV10 finite-difference Γ-point phonons with their ground state (14 atoms, 81 k-points): 2.4 min on 16 vCPUs (AMD EPYC).", "r²SCAN DFPT permittivity and Born charges with their ground state (14 atoms, 81 k-points, further k-points of its own for the field's response): 29 s on 16 vCPUs (AMD EPYC).", "r²SCAN+rVV10 single point with Berry-phase polarisation, 7 runs (14 atoms, 6×6×6 k-mesh): 14 to 20 s each on 16 vCPUs (AMD EPYC), summing to 2.1 min.", "Together these used 79 vCPU-minutes."]}}